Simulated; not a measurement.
{"formula": "Nb4BSe5", "space_group": "C2/m", "property": "orbital make-up of the electronic states", "method": {"name": "r²SCAN, with Löwdin's projections of the states", "program": "our DFT code", "known_error": "In our tests on 61 crystals, our DFT code and VASP agreed within 0.05 eV on a centre and 1 point on a share nine times in ten, but another choice of orbitals often changes a share by 10 to 60% of itself, and typically moves a centre by 0.1 eV, or by 0.3 for an early metal's d and 0.7 for a metal's p."}, "notes": ["Our DFT code projects the states on free atoms' orbitals, made orthogonal by Löwdin's method, and our own script averages over energy, so counts and shares are approximate.", "A shell's centre is the mean energy of the middle 80% of its filled states, over all its element's atoms, and its marks are the means around their 10% and 90% points. Its count includes its share of the bonds, so a formally empty shell has one too.", "Energies are from the Fermi level, and states are counted down to −17 eV. A shell may have gaps between its marks, so its centre is a mean and needn't be a level. Weight in a distant band can pull a mark far out, and the centre too.", "Densities of states are of both spins, and are converged to about 5%, except beside narrow peaks and in dips. Those at the Fermi level are averaged over about 0.1 eV, so beside a steep edge they take in its tail.", "The rest of the states lies in shells that aren't named, such as most elements' outer s, or in no orbital, as between the atoms. Most metals' empty p shells aren't projected on, so their neighbours' counts and shares take in part of that weight.", "These states are calculated without spin–orbit coupling, which would split Se 4p."], "structure": {"cell": {"a": 16.023, "b": 3.481, "c": 7.26, "beta": 102.91}, "sites": [["Nb", "4i", 0.1391, 0, 0.0711], ["Nb", "4i", 0.4986, 0, 0.2081], ["B", "2a", 0, 0, 0], ["Se", "2c", 0, 0, 0.5], ["Se", "4i", 0.3291, 0, 0.1705], ["Se", "4i", 0.3376, 0, 0.6617]], "relaxed_in": "r²SCAN", "starting_structure": "a calculated one from the Alexandria database"}, "values": {"filled_shells": {"Nb 4d": {"electrons_per_atom": 4.0, "centre_eV": -3.24, "lower_mark_eV": null, "upper_mark_eV": -0.8}, "B 2p": {"electrons_per_atom": 2.5, "centre_eV": -3.41, "lower_mark_eV": -5.2, "upper_mark_eV": -2.3}, "Se 4p": {"electrons_per_atom": 4.4, "centre_eV": -3.44, "lower_mark_eV": -5.4, "upper_mark_eV": -1.3}}, "states_at_the_fermi_level_per_eV_per_atom": 0.21, "mean_states_per_eV_per_atom_in_ranges_from_the_fermi_level": {"−1.5 to 0 eV": 0.38, "−0.3 to 0 eV": 0.23, "0 to 0.3 eV": 0.2, "0 to 1.5 eV": 0.56}, "shares_at_the_fermi_level_percent": {"Nb 4d": 71, "Se 4p": 23, "B 2p": 1, "the rest": 5}, "states_at_the_fermi_level_per_eV_per_atom_of_its_element": {"Nb 4d": 0.36, "B 2p": 0.029, "Se 4p": 0.096}}, "ground_state": {"method": "r²SCAN", "program": "our DFT code", "energy_above_hull_meV_per_atom": 33, "magnetic_order": "none"}, "notes_on_the_results": {"notes": ["Part of Nb 4d lies far down, among the s bands, which pull its lower mark down to −7.6 eV, so that isn't given as a value.", "Within 1.5 eV of the Fermi level the density of states, per eV and atom and averaged over about 0.1 eV, is highest (1.12) at +1.40 eV. Within 1.5 eV of the Fermi level it is lowest (0.20) at +0.15 eV."]}, "run_times": {"this_property": ["Our DFT code, r²SCAN single point with density of states (10 atoms, 605 k-points, 3,610-point k-mesh for the density of states): 90 s on 16 vCPUs (AMD EPYC)."]}}